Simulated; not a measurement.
{"formula": "Sc3Pd2Al", "space_group": "P4/mmm", "property": "Bader charges", "method": {"name": "r²SCAN, with Bader's analysis of the density", "program": "our DFT code", "known_error": "In our tests on over 100 crystals, our DFT code's and VASP's mean charges of an element differed by 0.01 e in the median, and by about 0.3 e at most, in perchlorates, where our DFT code's match a calculation with all the electrons."}, "notes": ["Sites are numbered by element in the order of the structure's list, and are given only where an element's atoms differ by 0.05 e or more.", "A Bader charge is not an oxidation state: in a salt it's usually smaller, and in an alloy it also counts how the atoms share the space.", "Our own script averages the atoms' charges, and gives any maximum of the density on a bond between two like atoms of a non-metal or metalloid to those atoms.", "Electrons between the atoms, as in an electride, count as an atom's unless the density has a maximum there."], "values": {"mean_charges_e": {"Sc": 1.51, "Pd": -1.67, "Al": -1.2}, "charges_of_unlike_sites_e": {"Sc1": 1.6, "Sc2": 1.47}, "mean_basin_volumes_Å3": {"Sc": 11.4, "Pd": 25.4, "Al": 25.4}}, "structure": {"cell": {"a": 3.324, "c": 9.999}, "sites": [["Sc", "1a", 0, 0, 0], ["Sc", "2g", 0, 0, 0.3229], ["Pd", "2h", 0.5, 0.5, 0.1672], ["Al", "1d", 0.5, 0.5, 0.5]], "relaxed_in": "r²SCAN", "starting_structure": "a calculated one from the Alexandria database"}, "ground_state": {"method": "r²SCAN", "program": "our DFT code", "energy_above_hull_meV_per_atom": 22, "magnetic_order": "none"}, "run_times": {"this_property": ["Our DFT code, r²SCAN single point with Bader charges (6 atoms, 768 k-points): 14 s on 4 vCPUs (AMD EPYC)."]}}